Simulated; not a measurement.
{"material": "amorphous Ge₁₀P₅Se₇₈Te₇", "nominal_atomic_percent": {"Ge": 10.0, "P": 5.0, "Se": 78.0, "Te": 7.0}, "how_its_cells_were_made": "A learned potential (a NEP) cooled 6 melts of about 100 atoms (starting temperature 1200 K) at 0.7 K/ps, under 0.3 GPa, and another, PET-MAD, annealed them. VASP, in r²SCAN+rVV10 without spin, then relaxed each glass's atoms and volume at 0 K. The melts were cooled under a load, which was chosen to bring six trial glasses near their measured densities. So fast a quench leaves more disorder than a real glass has, and the composition may really crystallise or unmix.", "cell": "Number 6 of 6. One cell's values scatter about the glass's.", "atoms_in_the_cell": {"Ge": 10, "P": 6, "Se": 79, "Te": 7}, "structure": {"method": "A learned potential's quench, last relaxed in r²SCAN+rVV10 by our DFT code.", "cubic_cell_side_angstrom": 14.574, "positions_angstrom": {"Ge": [[4.14, 13.26, 4.39], [13.11, 8.42, 8.54], [8.62, 0.15, 13.51], [13.91, 1.19, 1.53], [10.97, 0.37, 6.12], [6.0, 2.51, 5.15], [12.55, 2.31, 8.64], [12.7, 12.7, 0.31], [6.64, 10.15, 11.96], [10.07, 9.21, 7.31]], "P": [[1.51, 12.36, 5.78], [4.59, 1.51, 1.92], [12.23, 7.75, 4.98], [11.97, 6.83, 1.71], [8.17, 1.59, 2.2], [6.95, 11.48, 4.78]], "Se": [[13.28, 1.68, 10.81], [4.97, 13.85, 2.21], [12.89, 0.24, 7.52], [9.71, 2.17, 12.87], [13.34, 11.83, 12.71], [12.18, 0.43, 0.1], [0.43, 8.81, 9.9], [11.72, 10.34, 8.55], [4.63, 8.86, 12.4], [2.53, 11.75, 13.44], [3.18, 10.36, 11.49], [6.54, 7.42, 3.0], [8.57, 9.02, 11.16], [9.94, 2.51, 6.38], [5.27, 1.59, 7.17], [14.01, 7.77, 6.37], [11.34, 5.66, 4.78], [13.15, 8.35, 2.99], [7.56, 0.91, 4.25], [2.69, 6.18, 4.8], [6.93, 4.65, 5.65], [9.65, 13.01, 6.76], [7.92, 10.1, 7.83], [2.4, 0.99, 11.75], [2.98, 11.2, 4.46], [3.29, 13.55, 8.85], [1.88, 11.92, 8.02], [9.88, 7.33, 1.69], [12.43, 4.87, 2.78], [5.71, 6.12, 11.11], [1.61, 3.88, 2.16], [14.36, 12.44, 1.97], [5.93, 13.1, 6.03], [10.33, 13.54, 12.49], [6.47, 7.41, 9.31], [2.31, 14.48, 5.3], [12.56, 8.56, 13.18], [3.37, 8.6, 7.64], [5.04, 6.98, 7.48], [5.79, 7.21, 0.79], [1.18, 14.26, 1.27], [13.34, 1.5, 3.86], [9.21, 5.42, 11.95], [3.46, 3.06, 11.26], [0.76, 5.62, 3.73], [7.73, 5.47, 3.57], [13.12, 6.59, 14.29], [6.38, 14.32, 12.88], [3.2, 1.96, 0.38], [8.63, 14.17, 1.32], [7.77, 14.45, 9.13], [10.67, 9.4, 4.98], [1.54, 0.44, 9.67], [10.22, 2.83, 8.69], [2.26, 4.57, 12.6], [9.87, 2.92, 2.28], [3.96, 2.49, 3.87], [7.24, 4.34, 11.18], [9.16, 12.1, 4.63], [14.43, 3.38, 0.67], [10.26, 6.8, 7.61], [0.73, 3.08, 6.3], [14.1, 11.78, 5.51], [14.54, 9.98, 13.48], [6.56, 3.07, 8.54], [10.92, 11.32, 1.21], [3.6, 10.73, 0.63], [6.45, 2.59, 1.11], [6.31, 10.99, 2.82], [5.93, 11.56, 10.2], [11.5, 14.57, 3.85], [7.43, 11.22, 13.98], [1.74, 7.21, 8.73], [11.71, 6.7, 9.44], [3.5, 6.69, 0.73], [8.17, 12.51, 10.28], [12.91, 3.68, 11.99], [13.6, 4.16, 7.56], [6.79, 9.5, 5.86]], "Te": [[0.18, 5.3, 11.32], [9.23, 7.9, 13.5], [2.82, 4.34, 6.76], [9.37, 4.22, 14.37], [6.31, 1.28, 10.8], [2.34, 8.75, 1.67], [9.92, 10.72, 13.48]]}}, "density": {"method": "The volume that VASP's r²SCAN+rVV10 gave after the learned potential's quench.", "known_error": "It was about 4% under the measured density in 32 chalcogenide glasses and films.", "g_per_cm3": 4.31}, "thermal_conductivity": {"method": "Calculated by the harmonic theory of Allen and Feldman, in r²SCAN+rVV10 without spin, by our plane-wave PAW DFT code. That relaxed the cell's atoms again at its volume, to 0.003 eV/Å, and found its force constants by perturbation theory, at 300 eV and Γ. They were interpolated to 4×4×4 wavevectors, with the long-ranged forces of the Born charges. A mode's diffusivity sums its couplings to the others by the heat flux, and we gave that sum's delta function a Gaussian's standard deviation of 0.36 meV, which is four spacings of the lower half of the modes. The modes have Bose–Einstein statistics, and the structure is frozen at every temperature. Anharmonicity, the long free paths of sound waves, any electrons' heat and a film's interfaces are left out.", "known_error": "It usually reads low, and it failed its check on changes. For about 35 chalcogenide glasses and films at room temperature, it gave a median of about 0.75 of the measured value, and 0.6 to 1.15 for eight in ten. Most bulk selenides read about 0.7, as did Ge₂Sb₂Te₅, the best-measured film, while one laboratory's films and two Te-rich glasses mostly read high. It followed the changes among bulk Ge–Ga–Se glasses, but among like tellurides it did worse than assuming none. Other temperatures are unchecked, and many such glasses soften or crystallise below 600 K.", "cautions": ["Some of these results are doubtful; see the notes after them."], "at_300_k_w_per_m_k": 0.129, "along_x_y_and_z_at_300_k_w_per_m_k": [0.131, 0.136, 0.12], "by_temperature_w_per_m_k": {"100 K": 0.12, "150 K": 0.125, "200 K": 0.127, "250 K": 0.128, "300 K": 0.129, "400 K": 0.13, "500 K": 0.13, "600 K": 0.13}, "notes_on_the_results": {"cautions": ["In this cell, some interpolated modes away from Γ are imaginary, and are left out."]}}, "dielectric_response": {"method": "Perturbation theory in r²SCAN+rVV10 by our DFT code, on one shifted k-point, with the ions' part from the harmonic modes at Γ. One soft mode can dominate that part in a cell.", "known_error": "These weren't checked against measurements, and defect levels in a quenched cell's gap can inflate them. In 99 chalcogenide cells the electronic constant was a median 6% above that of a method in VASP, and the static one 9%. In this cell, the program warned that the k-points may be too few for this response.", "electronic_dielectric_constant": 8.65, "static_dielectric_constant": 14.4, "mean_born_charges_e": {"Ge": 2.44, "P": 2.11, "Se": -0.57, "Te": 1.19}}, "run_times": ["r²SCAN+rVV10 relaxation, perturbation theory with a field and Allen–Feldman sums in our DFT code (102 atoms): 1,122 s on 16 vCPUs (AMD EPYC)."]}